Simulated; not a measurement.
{"formula": "CoSi2", "space_group": "Fm-3m", "property": "sound speeds, the Debye temperature, and rough estimates of the thermal conductivity", "method": {"name": "Christoffel's equation for sound, starting from the crystal as relaxed in r²SCAN", "program": "VASP 6.6.1", "run_in": "r²SCAN", "by_quantity": ["Debye temperature, longitudinal speed of sound, transverse speed of sound: r²SCAN, from the elastic constants"], "in_general": "The elastic constants, from strained cells in the ground state's own method, give the speeds and the Debye temperature. Cahill's model gives the conductivity of a glass, and Slack's formula a rough one for the crystal, with no scattering calculated and the anharmonicity guessed from Poisson's ratio. In our test on 51 measured crystals, with r²SCAN's elastic constants, Slack's was typically off by a factor of 2.6, either way. The ground state's own program gives the stresses. Our own scripts fit the elastic constants to them, and apply the published formulas."}, "structure": {"cell": {"a": 5.314}, "sites": [["Co", "4a", 0, 0, 0], ["Si", "8c", 0.25, 0.25, 0.25]], "relaxed_in": "r²SCAN", "starting_structure": "a measured one from the Crystallography Open Database"}, "values": {"longitudinal_sound_speed_of_a_polycrystal_in_km/s": 7.75, "shear_sound_speed_of_a_polycrystal_in_km/s": 3.96, "Debye_mean_of_the_sound_speeds_in_km/s": 4.4, "highest_sound_speed_in_any_direction_in_km/s": 8.15, "lowest_sound_speed_in_any_direction_in_km/s": 3.25, "acoustic_impedance_of_a_polycrystal_in_MRayl": 39.5, "Debye_temperature_from_the_elastic_constants_in_K": 565, "least_lattice_thermal_conductivity_at_300_K_by_Cahill's_model_in_W/(m_K)": 1.26, "lattice_thermal_conductivity_at_300_K_by_Slack's_formula_in_W/(m_K)": null}, "notes_on_the_results": {"notes": ["Sound, from the elastic constants by VASP's r²SCAN: in a polycrystal 7.75 km/s lengthwise and 3.96 in shear, from a bulk modulus of 200 GPa, a shear modulus of 79.8 GPa and a density of 5.10 g/cm³. Its acoustic impedance is 39.5 MRayl.", "The three waves' speeds in km/s are 7.30, 4.52 and 4.52 along a. Over all directions they range from 3.25 to 8.15.", "Debye temperature: 565 K, from a mean speed of 4.40 km/s, which is over the single crystal's directions and weights the slowest waves most.", "Cahill's model gives 1.26 W/(m K) at 300 K for the conductivity that its lattice would have as a glass, which is roughly the least that it could have.", "In r²SCAN it is a metal, whose electrons carry and scatter heat, so Slack's estimate is left out."]}, "run_times": {"this_calculation": ["The learned potential PET-OMat, finite-difference Hessian to precondition DFT's relaxation, 2 runs (3 atoms): 9 to 10 s each on 4 vCPUs (AMD EPYC).", "VASP, r²SCAN relaxation in a fixed cell for the elastic constants, 2 runs (3 atoms, 20×20×20 k-mesh, 3 steps): 5.3 to 11 min each on 16 vCPUs (AMD EPYC).", "Together these used 4.3 vCPU-hours."]}}